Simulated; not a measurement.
{"formula": "PdAgZn2", "space_group": "Fm-3m", "property": "Bader charges", "method": {"name": "r²SCAN, with Bader's analysis of the density", "program": "our DFT code", "known_error": "In our tests on over 100 crystals, our DFT code's and VASP's mean charges of an element differed by 0.01 e in the median, and by about 0.3 e at most, in perchlorates, where our DFT code's match a calculation with all the electrons."}, "notes": ["A Bader charge is not an oxidation state: in a salt it's usually smaller, and in an alloy it also counts how the atoms share the space.", "Our own script averages the atoms' charges, and gives any maximum of the density on a bond between two like atoms of a non-metal or metalloid to those atoms.", "Electrons between the atoms, as in an electride, count as an atom's unless the density has a maximum there."], "values": {"mean_charges_e": {"Pd": -0.59, "Ag": -0.22, "Zn": 0.4}, "mean_basin_volumes_Å3": {"Pd": 17.8, "Ag": 16.7, "Zn": 12.1}}, "structure": {"cell": {"a": 6.166}, "sites": [["Pd", "4a", 0, 0, 0], ["Ag", "4b", 0.5, 0.5, 0.5], ["Zn", "8c", 0.25, 0.25, 0.25]], "relaxed_in": "r²SCAN", "starting_structure": "a calculated one from the Alexandria database"}, "ground_state": {"method": "r²SCAN", "program": "our DFT code", "energy_above_hull_meV_per_atom": 34, "magnetic_order": "none"}, "run_times": {"this_property": ["Our DFT code, r²SCAN single point with Bader charges (4 atoms, 15×15×15 k-mesh): 12 s on 4 vCPUs (Intel Xeon)."]}}